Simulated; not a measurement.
{"formula": "CaTiSi2O7", "space_group": "C2", "property": "electronic permittivity and Born charges", "method": {"name": "HSE06 perturbation theory, with the ions held, on the structure from r²SCAN", "program": "dft", "known_error": "In our tests of HSE06 on 19 crystals without moments, the electronic permittivity was typically 2% from the measured one, and at worst 35% too low."}, "notes": ["The indices and the reflectance, at normal incidence, hold well below the gap and above the vibrations, and the polarisability is by Clausius and Mossotti's relation. A single permittivity is a mean over directions, and the single index and the reflectance follow from the mean electronic permittivity. The principal indices are listed lowest first, and the birefringence is their spread.", "Tensors have x along a and y in the plane of a and b, and a Born tensor is that of the atom at its site's listed position, with a row for each direction of the field. An element's sites are numbered in the structure's order.", "The structure's stability wasn't tested in HSE06.", "The remaining notes are on the crystal's structure and ground state.", "In a wide-gap oxide of Ti, V, Nb, Ta, Mo or W, the gap in r²SCAN is typically 0 to 15% below the measured edge of absorption, by our tests."], "structure": {"cell": {"a": 6.72, "b": 8.293, "c": 4.595, "beta": 100.71}, "sites": [["Ca", "2a", 0, 0, 0], ["Ti", "2a", 0, 0.602, 0], ["Si", "4c", 0.2143, 0.2764, 0.4229], ["O", "2b", 0, 0.2046, 0.5], ["O", "4c", 0.1246, 0.7859, 0.2725], ["O", "4c", 0.1714, 0.4449, 0.2384], ["O", "4c", 0.2207, 0.6378, 0.7932]], "relaxed_in": "r²SCAN", "starting_structure": "a calculated one from the Alexandria database"}, "values": {"electronic_permittivity": 3.41, "refractive_index": 1.85, "principal_refractive_indices": [1.824, 1.851, 1.867], "birefringence": 0.043, "reflectance_below_the_gap": 0.089, "electronic_polarisability_Å3_per_formula_unit": 13.4, "electronic_permittivity_tensor": [[3.47, 0, 0.05], [0, 3.43, 0], [0.05, 0, 3.34]], "born_charges_e": [{"site": "Ca", "mean": 2.46, "tensor": [[2.71, 0, 0.26], [0, 2.59, 0], [0.16, 0, 2.07]]}, {"site": "Ti", "mean": 5.23, "tensor": [[5.52, 0, 0.1], [0, 5.19, 0], [0.27, 0, 4.98]]}, {"site": "Si", "mean": 3.8, "tensor": [[3.74, -0.79, -0.02], [-0.48, 3.66, -0.56], [-0.05, -0.19, 4.01]]}, {"site": "O1", "mean": -2.03, "tensor": [[-3.02, 0, 0.43], [0, -1.47, 0], [0.54, 0, -1.59]]}, {"site": "O2", "mean": -2.15, "tensor": [[-1.68, -0.29, -0.67], [-0.32, -2.13, -0.48], [-0.74, -0.45, -2.63]]}, {"site": "O3", "mean": -2.26, "tensor": [[-1.79, 0.9, -0.5], [0.81, -2.92, 1.23], [-0.53, 1.16, -2.09]]}, {"site": "O4", "mean": -2.22, "tensor": [[-2.88, -0.52, 0.8], [-0.39, -1.76, 0.56], [0.84, 0.6, -2.02]]}]}, "ground_state": {"method": "r²SCAN", "program": "dft", "energy_above_hull_meV_per_atom": 29, "magnetic_order": "none"}, "run_times": {"this_property": ["HSE06 single point (11 atoms, 24 k-points): 8 s on 16 vCPUs (AMD EPYC).", "HSE06 DFPT permittivity and Born charges with their ground state (11 atoms, 24 k-points, further k-points of its own for the field's response): 29 s on 16 vCPUs (AMD EPYC).", "Together these used 9.9 vCPU-minutes."]}}